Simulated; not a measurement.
{"subject": "A step of wet etching: the Si–Si bond of SiH₂–SiH₂ in the ring SiH₂(SiH₂)₅, attacked in water by HF₂⁻, with 3 further water molecules", "context": "The cluster is a free molecule that stands for one site of amorphous silicon, with no lattice to hold it. The etchant is met in buffered and dilute HF. Clusters and etchants are crossed systematically, so this needn't be a workable etch, and one step's rate isn't a film's etch rate.", "cluster_smiles": "[SiH2]1[SiH2][SiH2][SiH2:2][SiH2:1][SiH2]1", "etchant_smiles": "[F-:3].F", "numbered_atoms": "1 is the centre, 2 leaves it, and 3 or an atom like it attacks. Protons on N, O, S and halogens are free to move, so the names are of the starting forms.", "total_charge": -1, "method": {"search": "A learned potential (OrbMol-v2), with a correction for the solvent that we fitted to DFT, searched at random for the complexes, intermediates and saddles, with protons passing directly or by way of the other molecules. It kept only paths on which the named etchant breaks the named bond, though a water may bind the centre too, and which leave the cluster's other bonds whole. So an attack by another of the molecules, on another bond or on a capping group may be faster. Most of that search ran on a quicker network that we taught to copy the potential, which then refined the lowest. All structures are closed shells, so no path by way of radicals, or of the solid's own electrons and holes, was searched.", "structures_and_vibrations": "B3LYP-D4 in PySCF, in a C-PCM continuum of water with SMD's radii (but at least 2 Å for metals), then converged the lowest candidates, followed each saddle downhill to both its ends by relaxations in short steps, and gave the vibrations, by differences of its forces. Its basis is def2-SVP on H to F, and def2-TZVP on heavier atoms without the main groups' f functions, with diffuse functions on N, chalcogens and halogens. Every structure, vibration and energy here is from DFT or beyond. ", "energies": "Final energies are single points by PySCF, in the def2-TZVPD basis with density fitting, in SMD's continuum of water at 25 °C, with SMD18's radii for Br and I and at least 2 Å for each metal. Elements past Kr have def2's scalar-relativistic core potentials, and there is no other relativity, no spin–orbit coupling and no counterpoise correction. The second continuum is C-PCM, with 1.2 times the van der Waals radii (1.32 Å for H, and at least 2.4 Å for metals) and no surface tensions. The values in a vacuum are on the same structures. There most ions with two or more negative charges don't bind their last electrons, which only the basis holds in. CCSD(T) is a composite estimate of its basis limit in a vacuum, with ωB97M-V's solvation energy added: Hartree–Fock in quadruple zeta, MP2's correlation extrapolated from triple and quadruple zeta (both by PySCF), and Psi4's DLPNO-CCSD(T) less its local MP2 in triple zeta, with its normal cut-offs, but for a tight one on pairs and looser ones on triples. The bases are jun-cc-pV(n+d)Z for H, B to F and Al to Cl, cc-pwCVnZ for the d block, and aug-cc-pwCVnZ less its highest diffuse shell for the heavier p block, with core potentials from Cu on. The d block's outer cores and the heavier p block's d shells are correlated, and other cores are frozen. On 14 small reactions of ours, the local approximation was 0.014 eV (0.6% of their mean size) from canonical CCSD(T) on average, and at most 0.04 eV (3%), and bound every complex a little too weakly.", "charges_and_bond_orders": "Charges, Wiberg's bond orders (both in intrinsic atomic orbitals) and frontier levels are ωB97M-V's in SMD. Atoms are numbered by their lines in that point's own structure, and angles are in degrees.", "free_energies": "A free energy adds to each method's energy the zero-point and thermal terms of a rigid rotor and harmonic oscillator, with Grimme's free-rotor entropy for soft modes, at 1 mol/L. Each state is the lowest arrangement that was found for it, with no symmetry number or entropy of conformers, so values are for one bond. Changes of conformer and of hydrogen bonds, the moves of protons away from an intermediate's centre or within the reactants' and products' complexes, and a metal's uptake of water are all taken to be fast.", "barriers_and_rates": "The barrier is the largest rise in free energy along the path, from the separate reactants, their complex, or any intermediate that is reached before that rise's top. B3LYP-D4, with estimated thermal terms, judges which minima off the path are so reached. But where such a minimum seemed deep enough to raise the barrier, and its way in lay within about 30 kJ/mol of that top, ωB97M-V at 25 °C settles it for all methods. Every method's barrier is along the path that is lowest by ωB97M-V, which needn't be its own lowest. Rates are Eyring's, with no tunnelling or recrossing. The continuum is that of pure water at 25 °C at every temperature, which is a rough stand-in for a hot or concentrated bath, and its own entropy is counted in the energy. Bringing molecules together costs a gas's entropy here, so a barrier from the separate reactants probably grows too fast with temperature, by roughly 15 kJ/mol in 100 K, and these rates give no reliable activation energy."}, "known_errors": "These calculations missed their check against measurements, in every method. On 31 measured rates of molecules in water, ωB97M-V's barriers are 13 kJ/mol (17%) off on average, which is over a hundredfold in rate. It orders 49 of 53 clearly different pairs of molecules' rates rightly, but its differences are about as far off as the measured ones are large. Against 19 etch rates of Si, Ge and their compounds, each taken as one site's barrier, it's 27 kJ/mol (30%) off, and orders only 16 of 21 clear pairs rightly, so it doesn't predict selectivities. Its 22 activation energies are 30 kJ/mol (51%) too low on average. No molecule tested an oxidation, fluoride's attack on Si, or any bond of Si or Ge but Si–O, and nothing tested HfO₂, ZrO₂, a low-k film or any III–V compound but AlN. For Si–Si and Si–H bonds, ωB97M-V's barriers are 4 kJ/mol (5%) off on average against five etch rates of silicon, in baths with no oxidant. In our own tests, three new searches in place of the one, with an earlier and less thorough way of following them up, moved 102 barriers by 4 kJ/mol (6%) on average, 13 of them by over 10, and by at most 26. Converging and vibrating the structures again in a triple-zeta basis on every atom moved 21 smaller cases' barriers by 1.2 kJ/mol (1.4%) on average, and by at most 4. The forces leave out the grid's response. Adding it, on a finer grid, moved 34 structures' free energies by 0.3 kJ/mol on average (0.4% of a typical barrier), and by at most 3.", "separate_reactants": {"about": "The zero of every level is the cluster alone at 1 mol/L, and the etchant together with its waters at 1 mol/L, each in the continuum. The etchant's waters are arranged as in a further search, for forms with fewer hydrogen bonds, whose softer vibrations lower the free energy. ", "cluster": {"centre": "Si5", "centre's_charge": 0.22, "centre's_neighbours": [{"atoms": "Si5–Si4", "group": "SiH₂(Si), which leaves", "length_ang": 2.348, "bond_order": 1.0, "charge": 0.22}, {"atoms": "Si5–Si6", "group": "SiH₂(Si)", "length_ang": 2.348, "bond_order": 1.0, "charge": 0.22, "angle_from_the_leaving_atom": 110}, {"atoms": "Si5–H15", "group": "H", "length_ang": 1.489, "bond_order": 0.96, "charge": -0.12, "angle_from_the_leaving_atom": 109}, {"atoms": "Si5–H16", "group": "H", "length_ang": 1.49, "bond_order": 0.96, "charge": -0.1, "angle_from_the_leaving_atom": 111}], "highest_filled_eV": -9.508, "lowest_empty_eV": 0.819}, "etchant_with_its_waters": {"molecules": "HF₂⁻ + 3 H₂O", "highest_filled_eV": -11.33, "imaginary_modes_counted_as_real_per_cm": ["52i"]}}, "mechanism": "associative: the centre takes a new group, and the bond breaks afterwards", "lowest_path_found": [{"point": "the reactants' complex", "molecules": "Si₆H₁₂ + HF₂⁻ + 3 H₂O", "free_energy_at_25_C_kJ_per_mol": {"ωB97M-V": 38.1, "PBE0-D3(BJ)": 34.8, "r²SCAN-D4": 34.1, "LC-ωPBE-D3(BJ)": 38.0, "ωB97M-V in C-PCM": 41.7}, "energy_without_thermal_terms_by_ωB97M-V_kJ_per_mol": -26.1, "centre": "Si5", "centre's_charge": 0.22, "centre's_neighbours": [{"atoms": "Si5–Si4", "group": "SiH₂(Si), which leaves", "length_ang": 2.348, "bond_order": 1.0, "charge": 0.22}, {"atoms": "Si5–Si6", "group": "SiH₂(Si)", "length_ang": 2.348, "bond_order": 1.0, "charge": 0.22, "angle_from_the_leaving_atom": 111}, {"atoms": "Si5–H20", "group": "H", "length_ang": 1.49, "bond_order": 0.96, "charge": -0.1, "angle_from_the_leaving_atom": 111}, {"atoms": "Si5–H21", "group": "H", "length_ang": 1.49, "bond_order": 0.96, "charge": -0.12, "angle_from_the_leaving_atom": 109}]}, {"point": "saddle 1", "what": "Between the two ends of its descents, Si5–F8 forms, H24 moves from F8 to O10 and H27 moves from O10 to F7.", "unstable_mode_per_cm": "161i", "that_mode_mostly_changes": ["Si5–F8", "F7–H27", "F8–H24", "O10–H27"], "free_energy_at_25_C_kJ_per_mol": {"ωB97M-V": 79.8, "PBE0-D3(BJ)": 78.2, "r²SCAN-D4": 71.4, "LC-ωPBE-D3(BJ)": 86.1, "ωB97M-V in C-PCM": 76.8}, "energy_without_thermal_terms_by_ωB97M-V_kJ_per_mol": 9.5, "centre": "Si5", "centre's_charge": 0.42, "centre's_neighbours": [{"atoms": "Si5–Si4", "group": "SiH₂(Si), which leaves", "length_ang": 2.419, "bond_order": 0.88, "charge": 0.11}, {"atoms": "Si5–Si6", "group": "SiH₂(Si)", "length_ang": 2.342, "bond_order": 0.98, "charge": 0.19, "angle_from_the_leaving_atom": 97}, {"atoms": "Si5–F8", "group": "F", "length_ang": 2.144, "bond_order": 0.17, "charge": -0.7, "hydrogen_bonds_accepted": 1, "angle_from_the_leaving_atom": 177}, {"atoms": "Si5–H20", "group": "H", "length_ang": 1.486, "bond_order": 0.93, "charge": -0.14, "angle_from_the_leaving_atom": 98}, {"atoms": "Si5–H21", "group": "H", "length_ang": 1.486, "bond_order": 0.93, "charge": -0.15, "angle_from_the_leaving_atom": 96}], "other_changing_bonds": [{"atoms": "F7–H27", "length_ang": 1.195, "bond_order": 0.36}, {"atoms": "F8–H24", "length_ang": 1.426, "bond_order": 0.2}, {"atoms": "O10–H24", "length_ang": 1.035, "bond_order": 0.64}, {"atoms": "O10–H27", "length_ang": 1.158, "bond_order": 0.47}]}, {"point": "intermediate 1", "what": "an adduct", "molecules": "Si₆H₁₂F⁻ + HF + 3 H₂O", "free_energy_at_25_C_kJ_per_mol": {"ωB97M-V": 67.3, "PBE0-D3(BJ)": 67.5, "r²SCAN-D4": 61.9, "LC-ωPBE-D3(BJ)": 78.8, "ωB97M-V in C-PCM": 64.0}, "energy_without_thermal_terms_by_ωB97M-V_kJ_per_mol": -5.0, "centre": "Si5", "centre's_charge": 0.53, "centre's_neighbours": [{"atoms": "Si5–Si4", "group": "SiH₂(Si), which leaves", "length_ang": 2.478, "bond_order": 0.8, "charge": 0.05}, {"atoms": "Si5–Si6", "group": "SiH₂(Si)", "length_ang": 2.348, "bond_order": 0.96, "charge": 0.16, "angle_from_the_leaving_atom": 93}, {"atoms": "Si5–F8", "group": "F", "length_ang": 1.887, "bond_order": 0.28, "charge": -0.67, "hydrogen_bonds_accepted": 1, "angle_from_the_leaving_atom": 177}, {"atoms": "Si5–H20", "group": "H", "length_ang": 1.492, "bond_order": 0.91, "charge": -0.16, "angle_from_the_leaving_atom": 92}, {"atoms": "Si5–H21", "group": "H", "length_ang": 1.492, "bond_order": 0.9, "charge": -0.17, "angle_from_the_leaving_atom": 91}]}, {"point": "held point 1", "what": "No lower saddle was found for this part, in which Si5–Si4 breaks. In its place this is the structure relaxed with Si4–Si5 held apart, from which DFT falls to the bonded side when it's let go.", "force_left_on_that_bond_eV_per_ang": 0.12, "free_energy_at_25_C_kJ_per_mol": {"ωB97M-V": 96.6, "PBE0-D3(BJ)": 108.3, "r²SCAN-D4": 99.7, "LC-ωPBE-D3(BJ)": 124.3, "ωB97M-V in C-PCM": 94.0}, "energy_without_thermal_terms_by_ωB97M-V_kJ_per_mol": 30.4, "centre": "Si5", "centre's_charge": 0.9, "centre's_neighbours": [{"atoms": "Si5–Si4", "group": "SiH₂(Si), which leaves", "length_ang": 3.816, "bond_order": 0.07, "charge": -0.34}, {"atoms": "Si5–Si6", "group": "SiH₂(Si)", "length_ang": 2.35, "bond_order": 0.98, "charge": 0.16, "angle_from_the_leaving_atom": 90}, {"atoms": "Si5–F7", "group": "F", "length_ang": 1.655, "bond_order": 0.58, "charge": -0.61, "hydrogen_bonds_accepted": 0, "angle_from_the_leaving_atom": 164}, {"atoms": "Si5–H20", "group": "H", "length_ang": 1.48, "bond_order": 0.92, "charge": -0.16, "angle_from_the_leaving_atom": 62}, {"atoms": "Si5–H21", "group": "H", "length_ang": 1.474, "bond_order": 0.92, "charge": -0.16, "angle_from_the_leaving_atom": 75}]}, {"point": "intermediate 2", "what": "an intermediate with the bond broken and a new group on the centre", "molecules": "Si₆H₁₂F⁻ + HF + 3 H₂O", "free_energy_at_25_C_kJ_per_mol": {"ωB97M-V": 95.0, "PBE0-D3(BJ)": 102.1, "r²SCAN-D4": 96.9, "LC-ωPBE-D3(BJ)": 122.7, "ωB97M-V in C-PCM": 93.4}, "energy_without_thermal_terms_by_ωB97M-V_kJ_per_mol": 25.3, "centre": "Si5", "centre's_charge": 0.85, "centre's_neighbours": [{"atoms": "Si5–Si4", "group": "SiH₂(Si), which leaves", "length_ang": 3.442, "bond_order": 0.06, "charge": -0.28}, {"atoms": "Si5–Si6", "group": "SiH₂(Si)", "length_ang": 2.348, "bond_order": 0.97, "charge": 0.19, "angle_from_the_leaving_atom": 94}, {"atoms": "Si5–F8", "group": "F", "length_ang": 1.671, "bond_order": 0.55, "charge": -0.6, "hydrogen_bonds_accepted": 1, "angle_from_the_leaving_atom": 159}, {"atoms": "Si5–H20", "group": "H", "length_ang": 1.477, "bond_order": 0.91, "charge": -0.16, "angle_from_the_leaving_atom": 61}, {"atoms": "Si5–H21", "group": "H", "length_ang": 1.479, "bond_order": 0.92, "charge": -0.15, "angle_from_the_leaving_atom": 77}]}, {"point": "saddle 2", "what": "Between the two ends of its descents, H25 moves from F7 to O9 and H26 moves from O9 to Si4.", "unstable_mode_per_cm": "975i", "that_mode_mostly_changes": ["O9–H26", "Si4–H26"], "free_energy_at_25_C_kJ_per_mol": {"ωB97M-V": 111.6, "PBE0-D3(BJ)": 113.5, "r²SCAN-D4": 101.5, "LC-ωPBE-D3(BJ)": 128.7, "ωB97M-V in C-PCM": 111.4}, "energy_without_thermal_terms_by_ωB97M-V_kJ_per_mol": 47.9, "centre": "Si5", "centre's_charge": 0.87, "centre's_neighbours": [{"atoms": "Si5–Si4", "group": "SiH₂(Si), which leaves", "length_ang": 3.501, "bond_order": 0.04, "charge": -0.1}, {"atoms": "Si5–Si6", "group": "SiH₂(Si)", "length_ang": 2.351, "bond_order": 0.97, "charge": 0.18, "angle_from_the_leaving_atom": 94}, {"atoms": "Si5–F8", "group": "F", "length_ang": 1.656, "bond_order": 0.58, "charge": -0.6, "hydrogen_bonds_accepted": 0, "angle_from_the_leaving_atom": 156}, {"atoms": "Si5–H20", "group": "H", "length_ang": 1.477, "bond_order": 0.91, "charge": -0.16, "angle_from_the_leaving_atom": 56}, {"atoms": "Si5–H21", "group": "H", "length_ang": 1.479, "bond_order": 0.92, "charge": -0.15, "angle_from_the_leaving_atom": 77}], "other_changing_bonds": [{"atoms": "Si4–H26", "length_ang": 1.888, "bond_order": 0.49}, {"atoms": "F7–H25", "length_ang": 1.357, "bond_order": 0.24}, {"atoms": "O9–H25", "length_ang": 1.066, "bond_order": 0.59}, {"atoms": "O9–H26", "length_ang": 1.201, "bond_order": 0.43}]}, {"point": "the products' complex", "molecules": "Si₆H₁₃F₂⁻ + 3 H₂O", "free_energy_at_25_C_kJ_per_mol": {"ωB97M-V": -51.5, "PBE0-D3(BJ)": -18.9, "r²SCAN-D4": -36.2, "LC-ωPBE-D3(BJ)": -29.8, "ωB97M-V in C-PCM": -51.4}, "energy_without_thermal_terms_by_ωB97M-V_kJ_per_mol": -116.6, "centre": "Si5", "centre's_charge": 0.96, "centre's_neighbours": [{"atoms": "Si5–Si4", "group": "SiH₃(Si), which leaves", "length_ang": 6.186, "bond_order": 0, "charge": 0.39}, {"atoms": "Si5–Si6", "group": "SiH₂(Si)", "length_ang": 2.355, "bond_order": 0.94, "charge": 0.14}, {"atoms": "Si5–F7", "group": "F", "length_ang": 1.746, "bond_order": 0.45, "charge": -0.68, "hydrogen_bonds_accepted": 0}, {"atoms": "Si5–F8", "group": "F", "length_ang": 1.881, "bond_order": 0.34, "charge": -0.63, "hydrogen_bonds_accepted": 2}, {"atoms": "Si5–H20", "group": "H", "length_ang": 1.487, "bond_order": 0.9, "charge": -0.19}, {"atoms": "Si5–H21", "group": "H", "length_ang": 1.485, "bond_order": 0.9, "charge": -0.2}]}], "barrier": {"at_25_C_kJ_per_mol": {"ωB97M-V": 111.6, "PBE0-D3(BJ)": 113.5, "r²SCAN-D4": 101.5, "LC-ωPBE-D3(BJ)": 128.7, "ωB97M-V in C-PCM": 111.4}, "range_over_the_methods_kJ_per_mol": 27.2, "that_range_as_percent_of_ωB97M-V's_barrier": 24, "by_ωB97M-V_it_runs": "from the separate reactants to saddle 2", "its_parts_by_ωB97M-V_kJ_per_mol": {"energy_in_a_vacuum": -11.7, "the_continuum": 59.7, "zero_point_energy": 0.4, "thermal_enthalpy": -5.6, "minus_T_times_entropy": 68.8}, "the_same_rise_by_the_structures'_B3LYP-D4_kJ_per_mol": 127.2}, "rates": [{"celsius": 25, "barrier_by_ωB97M-V_kJ_per_mol": 111.6, "log10_of_the_rate_per_second_with_1_mol_per_L_of_etchant": {"ωB97M-V": -6.8, "PBE0-D3(BJ)": -7.1, "r²SCAN-D4": -5.0, "LC-ωPBE-D3(BJ)": -9.8, "ωB97M-V in C-PCM": -6.7}, "log10_of_the_dilute_rate_constant_from_the_separate_reactants_by_ωB97M-V_L_per_mol_s": -6.8}, {"celsius": 80, "barrier_by_ωB97M-V_kJ_per_mol": 123.9, "log10_of_the_rate_per_second_with_1_mol_per_L_of_etchant": {"ωB97M-V": -5.5, "PBE0-D3(BJ)": -5.8, "r²SCAN-D4": -4.0, "LC-ωPBE-D3(BJ)": -8.0, "ωB97M-V in C-PCM": -5.4}}], "another_path": {"mechanism": "associative: the centre takes a new group, and the bond breaks afterwards", "points": ["the reactants' complex", "saddle 1", "intermediate 1", {"point": "saddle 3", "what": "Between the two ends of its descents, Si5–Si4 breaks, H24 moves from F8 to O11 and H29 moves from O11 to Si4.", "unstable_mode_per_cm": "1020i", "that_mode_mostly_changes": ["O11–H29", "Si4–H29"], "free_energy_at_25_C_kJ_per_mol": {"ωB97M-V": 119.2, "PBE0-D3(BJ)": 122.9, "r²SCAN-D4": 109.4, "LC-ωPBE-D3(BJ)": 135.7, "ωB97M-V in C-PCM": 113.5}, "energy_without_thermal_terms_by_ωB97M-V_kJ_per_mol": 62.2, "centre": "Si5", "centre's_charge": 0.91, "centre's_neighbours": [{"atoms": "Si5–Si4", "group": "SiH₂(Si), which leaves", "length_ang": 3.616, "bond_order": 0.06, "charge": -0.14}, {"atoms": "Si5–Si6", "group": "SiH₂(Si)", "length_ang": 2.352, "bond_order": 0.97, "charge": 0.16, "angle_from_the_leaving_atom": 92}, {"atoms": "Si5–F7", "group": "F", "length_ang": 1.653, "bond_order": 0.58, "charge": -0.6, "hydrogen_bonds_accepted": 0, "angle_from_the_leaving_atom": 161}, {"atoms": "Si5–H20", "group": "H", "length_ang": 1.478, "bond_order": 0.91, "charge": -0.16, "angle_from_the_leaving_atom": 59}, {"atoms": "Si5–H21", "group": "H", "length_ang": 1.478, "bond_order": 0.92, "charge": -0.16, "angle_from_the_leaving_atom": 76}], "other_changing_bonds": [{"atoms": "Si4–H29", "length_ang": 1.89, "bond_order": 0.49}, {"atoms": "F8–H24", "length_ang": 1.372, "bond_order": 0.24}, {"atoms": "O11–H24", "length_ang": 1.057, "bond_order": 0.6}, {"atoms": "O11–H29", "length_ang": 1.21, "bond_order": 0.42}]}, "the products' complex"], "barrier_at_25_C_kJ_per_mol": {"ωB97M-V": 119.2, "PBE0-D3(BJ)": 122.9, "r²SCAN-D4": 109.4, "LC-ωPBE-D3(BJ)": 135.7, "ωB97M-V in C-PCM": 113.5}}, "net_reaction": {"about": "That bond's reaction with the neutral reagent, between separate molecules in the continuum with no explicit water, each at 1 mol/L but for water, which is pure. Against eight measured equilibria, ωB97M-V's net reactions are 28 kJ/mol (109%) too favourable for the four in which HF replaces a borate's OH, and 6 (47%) off on average for the rest. Against the NBS tables (Wagman et al., J. Phys. Chem. Ref. Data 11, Suppl. 2, 1982), ωB97M-V in SMD hydrates a lone HF 14 kJ/mol (43%) too weakly, and a water 4 kJ/mol (16%) too strongly, which by itself makes the side with HF too high.", "smiles": "F + [SiH2]1[SiH2][SiH2][SiH2][SiH2][SiH2]1 >> F[SiH2][SiH2][SiH2][SiH2][SiH2][SiH3]", "free_energy_at_25_C_kJ_per_mol": {"ωB97M-V": -72.6, "PBE0-D3(BJ)": -49.2, "r²SCAN-D4": -65.0, "LC-ωPBE-D3(BJ)": -57.6, "CCSD(T)": -62.8, "ωB97M-V in C-PCM": -70.9}, "energy_without_thermal_terms_by_ωB97M-V_kJ_per_mol": -103.3}, "other_saddles_or_held_points": {"about": "These are the structures' own B3LYP-D4 energies, with no thermal terms, above the reactants' complex. None is on the paths above.", "list": [{"between": ["the products' complex", "an intermediate with the bond broken and a new group on the centre"], "is_a_saddle": true, "energy_kJ_per_mol": 93.5, "changing_bonds_ang": ["Si–H 1.88", "Si–O 1.99", "O–H 1.21"]}, {"between": ["the reactants' complex", "intermediate 2"], "is_a_saddle": true, "energy_kJ_per_mol": 97.2, "changing_bonds_ang": ["Si–Si 3.20"]}]}, "starts_in_the_search": 8980, "series": ["SiH₂ in a ring of SiH₂, in which what changes is the ring's size", "SiH₂–SiH₂ in the ring SiH₂(SiH₂)₅ with each etchant"], "structures_ang": {"the separate cluster": ["Si 1.718 -1.123 0.917", "Si 2.062 0.831 -0.339", "Si 0.193 2.237 -0.129", "Si -1.718 1.124 -0.917", "Si -2.062 -0.831 0.338", "Si -0.193 -2.237 0.129", "H 1.510 -0.752 2.344", "H 2.912 -2.012 0.844", "H 3.300 1.531 0.107", "H 2.234 0.463 -1.771", "H 0.000 2.575 1.308", "H 0.406 3.509 -0.875", "H -2.912 2.012 -0.844", "H -1.510 0.753 -2.344", "H -2.234 -0.463 1.771", "H -3.300 -1.531 -0.107", "H -0.406 -3.508 0.876", "H 0.001 -2.576 -1.308"], "the reactants' complex": ["Si -1.533 0.995 3.043", "Si 0.215 -0.554 2.803", "Si -0.477 -2.283 1.372", "Si -1.023 -1.403 -0.734", "Si -2.729 0.194 -0.517", "Si -2.074 1.907 0.948", "F 0.903 0.418 -4.096", "F 0.563 2.072 -2.557", "O 1.980 1.705 -0.358", "O 3.170 -0.753 -0.506", "O 2.589 -1.519 -3.151", "H -1.156 2.072 4.001", "H -2.726 0.292 3.591", "H 0.615 -1.101 4.130", "H 1.397 0.131 2.213", "H 0.589 -3.316 1.246", "H -1.680 -2.936 1.959", "H -1.453 -2.492 -1.655", "H 0.181 -0.758 -1.314", "H -3.092 0.756 -1.849", "H -3.940 -0.469 0.043", "H -3.157 2.922 1.082", "H -0.870 2.591 0.401", "H 0.730 1.227 -3.344", "H 1.415 1.848 -1.160", "H 1.371 1.758 0.393", "H 2.715 0.122 -0.411", "H 2.725 -1.336 0.126", "H 2.776 -1.265 -2.220", "H 1.976 -0.827 -3.480"], "saddle 1": ["Si -0.264 0.499 1.478", "Si -2.407 -0.007 2.292", "Si -3.662 -0.987 0.567", "Si -2.468 -2.772 -0.392", "Si -0.363 -2.049 -1.338", "Si 0.693 -1.493 0.677", "F 0.947 2.628 -2.132", "F 1.448 -1.390 -2.279", "O 1.804 3.625 0.184", "O 2.466 0.837 -2.046", "O 3.490 1.463 0.353", "H -0.388 1.482 0.370", "H 0.575 1.122 2.542", "H -2.264 -0.978 3.414", "H -3.078 1.207 2.840", "H -3.892 0.068 -0.464", "H -5.008 -1.372 1.089", "H -2.341 -3.804 0.686", "H -3.386 -3.390 -1.405", "H -0.008 -3.309 -2.041", "H -0.929 -0.945 -2.156", "H 2.175 -1.364 0.604", "H 0.402 -2.542 1.698", "H 2.022 -0.095 -2.119", "H 1.435 3.346 -0.692", "H 2.281 4.450 0.007", "H 1.691 1.694 -2.113", "H 2.884 0.924 -1.144", "H 2.912 2.264 0.430", "H 3.234 0.886 1.089"], "intermediate 1": ["Si -0.192 0.554 1.439", "Si -2.338 0.141 2.292", "Si -3.595 -0.905 0.610", "Si -2.374 -2.719 -0.265", "Si -0.227 -2.078 -1.326", "Si 0.749 -1.480 0.724", "F 0.928 2.562 -2.332", "F 1.358 -1.594 -2.227", "O 1.876 3.682 -0.002", "O 2.461 0.755 -2.181", "O 3.530 1.486 0.194", "H -0.306 1.486 0.284", "H 0.668 1.224 2.458", "H -2.205 -0.772 3.464", "H -2.973 1.397 2.786", "H -3.814 0.119 -0.456", "H -4.951 -1.241 1.143", "H -2.305 -3.700 0.872", "H -3.323 -3.376 -1.232", "H -0.051 -3.443 -1.900", "H -0.923 -1.035 -2.136", "H 2.236 -1.349 0.710", "H 0.427 -2.493 1.773", "H 2.030 -0.144 -2.174", "H 1.174 3.743 0.664", "H 1.424 3.372 -0.817", "H 1.585 1.727 -2.285", "H 2.891 0.886 -1.294", "H 2.942 2.278 0.272", "H 3.296 0.916 0.943"], "held point 1": ["Si -0.711 -1.943 1.695", "Si 0.316 -3.800 0.688", "Si 1.225 -3.062 -1.346", "Si 2.232 -0.979 -0.874", "Si -1.241 0.445 -1.565", "Si -2.133 -0.878 0.159", "F -2.569 1.120 -2.286", "F -0.909 1.784 1.896", "O -1.395 4.015 0.365", "O 1.288 3.888 -0.307", "O 1.341 1.577 1.122", "H 0.304 -1.001 2.228", "H -1.568 -2.365 2.844", "H 1.372 -4.310 1.611", "H -0.704 -4.883 0.567", "H 2.018 -4.194 -1.933", "H 0.041 -2.931 -2.253", "H 3.395 -1.550 -0.071", "H 2.973 -0.760 -2.187", "H -0.579 -0.323 -2.645", "H -0.417 1.597 -1.158", "H -3.134 -0.028 0.864", "H -2.911 -1.947 -0.537", "H 0.076 1.645 1.560", "H -1.958 3.786 -0.390", "H -1.366 3.202 0.914", "H 0.330 4.044 -0.122", "H 1.751 4.637 0.098", "H 1.452 2.401 0.577", "H 1.481 0.812 0.487"], "intermediate 2": ["Si 1.593 -2.858 1.765", "Si -0.664 -3.221 2.303", "Si -1.913 -1.276 1.888", "Si -2.119 -0.702 -0.400", "Si 1.221 0.035 -0.779", "Si 1.916 -2.186 -0.463", "F -0.656 3.486 0.801", "F 2.625 0.942 -0.768", "O -2.063 2.604 -0.923", "O -0.284 3.085 -2.922", "O 1.524 3.696 -0.915", "H 2.150 -1.787 2.641", "H 2.406 -4.085 2.012", "H -0.711 -3.728 3.710", "H -1.151 -4.337 1.440", "H -1.250 -0.205 2.699", "H -3.250 -1.464 2.539", "H -0.695 -1.163 -0.770", "H -2.793 -2.002 -0.823", "H 0.466 0.639 0.337", "H 0.648 0.350 -2.105", "H 1.196 -3.087 -1.400", "H 3.370 -2.266 -0.795", "H 0.862 3.635 -0.194", "H -1.291 3.080 0.075", "H -2.186 1.614 -0.815", "H 0.444 3.297 -2.287", "H -0.014 2.251 -3.337", "H -1.497 2.717 -1.734", "H 2.114 2.935 -0.780"], "saddle 2": ["Si 1.563 -2.425 2.225", "Si -0.755 -2.665 2.523", "Si -1.909 -0.855 1.572", "Si -1.866 -0.848 -0.789", "Si 1.549 -0.078 -0.828", "Si 2.185 -2.195 -0.028", "F -0.314 2.531 -3.373", "F 2.883 0.896 -0.716", "O -2.089 2.053 -1.798", "O -0.800 3.196 0.313", "O 1.223 3.498 -1.522", "H 2.030 -1.205 2.944", "H 2.289 -3.588 2.813", "H -1.006 -2.842 3.985", "H -1.170 -3.933 1.858", "H -1.288 0.385 2.133", "H -3.309 -0.871 2.097", "H -0.484 -1.447 -1.015", "H -2.717 -2.056 -1.102", "H 0.554 0.611 0.018", "H 1.184 -0.024 -2.260", "H 1.586 -3.269 -0.861", "H 3.669 -2.297 -0.151", "H 2.011 2.943 -1.420", "H -1.329 2.233 -2.523", "H -2.061 0.890 -1.499", "H -0.608 2.451 0.904", "H 0.015 3.301 -0.240", "H -1.743 2.501 -0.977", "H 0.707 3.107 -2.285"], "the products' complex": ["Si 0.686 1.155 -0.285", "Si -0.047 1.215 1.944", "Si -2.250 2.025 1.954", "Si -2.345 4.060 0.789", "Si -1.615 -1.923 -0.605", "Si -0.960 0.110 -1.596", "F -3.316 -1.530 -0.565", "F 0.211 -2.374 -0.640", "O 4.165 -1.797 -0.412", "O 2.244 -2.083 -2.362", "O 2.052 -2.335 1.398", "H 1.993 0.451 -0.387", "H 0.904 2.565 -0.721", "H -0.005 -0.142 2.551", "H 0.805 2.114 2.772", "H -3.136 1.039 1.275", "H -2.757 2.218 3.341", "H -1.458 5.063 1.437", "H -1.882 3.864 -0.610", "H -1.849 -3.136 -1.432", "H -1.545 -2.073 0.871", "H -0.393 -0.121 -2.959", "H -2.082 1.079 -1.759", "H 2.852 -2.151 0.860", "H 3.551 -1.931 -1.176", "H 4.808 -2.520 -0.476", "H 2.313 -2.882 -2.905", "H 1.452 -2.226 -1.793", "H -3.727 4.610 0.755", "H 1.330 -2.345 0.736"], "saddle 3": ["Si 0.136 -1.867 2.043", "Si 1.562 -3.334 0.894", "Si 1.752 -2.613 -1.336", "Si 1.411 -0.277 -1.406", "Si -2.118 -1.050 -1.254", "Si -1.964 -1.613 1.025", "F -3.639 -1.520 -1.696", "F 1.111 2.691 1.819", "O -1.234 3.535 -1.019", "O 0.553 4.875 0.558", "O -0.417 1.403 0.440", "H 0.801 -0.545 2.180", "H -0.130 -2.372 3.423", "H 2.885 -3.306 1.585", "H 1.037 -4.724 1.016", "H 3.058 -3.103 -1.877", "H 0.701 -3.353 -2.096", "H 2.802 0.203 -1.059", "H 1.359 0.003 -2.890", "H -1.222 -1.804 -2.155", "H -2.079 0.396 -1.560", "H -2.778 -0.616 1.778", "H -2.673 -2.923 1.141", "H 0.262 1.922 1.063", "H -2.130 3.852 -0.829", "H -0.630 4.131 -0.505", "H 0.836 4.060 1.070", "H 1.345 5.166 0.081", "H 0.219 0.679 -0.292", "H -0.814 2.105 -0.143"]}, "run_times": ["search by a learned potential (OrbMol-v2) plus a model of solvation (30 atoms): 1,176 s on 32 vCPUs (Intel Xeon).", "convergence of saddles, with the descents to their ends, by B3LYP-D4 in C-PCM water, in PySCF, 7 runs (30 atoms): 484 to 1,336 s each on 16 vCPUs (AMD EPYC).", "relaxation of the lowest candidates by B3LYP-D4 in C-PCM water, in PySCF, 5 runs (30 atoms): 55 to 700 s each on 16 vCPUs (AMD EPYC, Intel Xeon).", "vibrations by B3LYP-D4 in C-PCM water, in PySCF, 8 runs (30 atoms): 579 to 994 s each on 32 vCPUs (AMD EPYC, Intel Xeon).", "def2-TZVPD single points in PySCF, in four functionals in SMD water, and in ωB97M-V also in C-PCM and a vacuum, 11 runs (30 atoms): 576 to 832 s each on 8 vCPUs (AMD EPYC, Intel Xeon).", "search by a learned potential (OrbMol-v2) plus a model of solvation, 3 runs (12 to 20 atoms): 30 to 333 s each on 16 vCPUs (AMD EPYC).", "relaxation of the lowest candidates by B3LYP-D4 in C-PCM water, in PySCF, 2 runs (18 to 20 atoms): 118 to 226 s each on 8 vCPUs (AMD EPYC).", "vibrations by B3LYP-D4 in C-PCM water, in PySCF, 2 runs (18 to 20 atoms): 221 to 300 s each on 16 vCPUs (AMD EPYC).", "relaxation of the lowest candidates by B3LYP-D4 in C-PCM water, in PySCF, 2 runs (2 to 12 atoms): 12 to 105 s each on 4 vCPUs (AMD EPYC).", "vibrations by B3LYP-D4 in C-PCM water, in PySCF, 2 runs (2 to 12 atoms): 7 to 189 s each on 4 vCPUs (AMD EPYC).", "search by a learned potential (OrbMol-v2) plus a model of solvation (2 atoms): 11 s on 4 vCPUs (AMD EPYC).", "def2-TZVPD single points in PySCF, in four functionals in SMD water, and in ωB97M-V also in C-PCM and a vacuum, 4 runs (2 to 20 atoms): 11 to 315 s each on 4 vCPUs (AMD EPYC, Intel Xeon)."]}